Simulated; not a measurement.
{"formula": "BeCdSi2As4", "space_group": "I-4", "property": "surface energy and band edges", "of": {"face": "(1 0 1)", "terminations": ["Cd, with As at 0.63 Å beneath it as cut", "As, with Be at 0.55 Å beneath it as cut"]}, "method": {"name": "r²SCAN on a slab, with HSE06 for the band edges that are marked so", "program": "dft", "known_error": "In our tests on ten faces, ionisation energies were on average 0.4 eV off in HSE06 and 0.8 in r²SCAN, and up to 1.1 and 1.7 too low (MgO), and seven faces' affinities 0.3 and 0.4 eV off on average, and up to 0.9 and 1.2; the surface energy is untested."}, "notes": ["The band edges given are the crystal's own.", "Broken Si–As bonds may be left dangling, and a face that rebonds can have a far lower energy and other band edges.", "The surface stress is rough: in our test on one face of a metal, it went from 0.8 to 1.9 N/m with the mesh and the thickness.", "The cut breaks 5.8 Cd–As (2.58 Å), 2.9 Be–As (2.31 Å) and 2.9 Si–As (2.39 Å) bonds per nm², for the two new faces together.", "The slab's two sides differ, so its energy and stress are their means, and any pair of numbers is in the order of the terminations.", "The slab is bare and stoichiometric. A learned potential (PET-OMat) chose its cut and starting positions, from which r²SCAN relaxed it, with its middle held. A reconstruction may have been missed.", "The remaining notes are on the crystal's structure and ground state.", "The gap in r²SCAN is typically 20 to 30% too narrow, by our tests."], "caution": "Some of these results are doubtful; see the notes after them.", "values": {"mean_surface_energy_J_per_m2": 0.92, "ionisation_energy_eV": [4.96, 5.23], "electron_affinity_eV": [3.52, 3.8], "ionisation_energy_hse06_eV": [5.19, 5.25], "electron_affinity_hse06_eV": [3.39, 3.45], "work_function_eV": [4.7, 4.98], "mean_tensile_surface_stress_averaged_over_directions_N_per_m": 2.1, "outer_atoms_move_out_from_slab_middle_A": [{"Cd": -0.49}, {"As": -0.2}]}, "structure": {"cell": {"a": 5.594, "c": 10.926}, "sites": [["Be", "2a", 0, 0, 0], ["Cd", "2c", 0, 0.5, 0.25], ["Si", "2b", 0, 0, 0.5], ["Si", "2d", 0, 0.5, 0.75], ["As", "8g", 0.2263, 0.262, 0.8851]], "relaxed_in": "r²SCAN", "starting_structure": "a calculated one from the Open Quantum Materials Database", "slab": {"atoms": 40, "thickness_A": 24.9, "surface_cell": {"a": 5.59, "b": 6.74, "gamma": 114.5}}}, "ground_state": {"method": "r²SCAN", "program": "dft", "energy_above_hull_meV_per_atom": 44, "magnetic_order": "none"}, "notes_on_the_results": {"notes": ["Relaxing moves Cd atoms by up to 1.1 Å, so the values are of a face that has rearranged, and may no longer end as it was cut.", "The slab has no gap, because its faces have states of their own or charge passes between them. Moments or a larger reconstruction could open a gap and lower the energy.", "HSE06 was run on a mesh that is coarse for a slab with no gap, so its band edges are less sure.", "Another cut of this face, which the learned potential puts about as low or lower, wasn't calculated to the end or failed a check."]}, "run_times": {"this_property": ["The learned potential PET-OMat, first guess at the structure, which DFT may not use (8 atoms): 10 s on 4 vCPUs (Intel Xeon).", "The learned potential PET-OMat, screening and relaxations of candidate slabs, 3 runs (at most 128 atoms): from 58 s (1 face) to 3.8 min (14 faces) on 16 vCPUs, summing to 5.8 min.", "r²SCAN relaxation in a fixed cell (32 atoms, 6 k-points, cell with vacuum, 5 steps): 99 s on 4 vCPUs (Intel Xeon Platinum 8259CL).", "r²SCAN relaxation in a fixed cell, 6 runs (cell with vacuum): from 20 s (24 atoms, 9 k-points, 5 steps) to 2.4 min (40 atoms, 42 k-points, 7 steps) on 16 vCPUs (AMD EPYC), summing to 5.5 min.", "r²SCAN single point, 7 runs: from 9 s (8 atoms, 72 k-points) to 57 s (32 atoms, 8 k-points, cell with vacuum) on 4 vCPUs, summing to 3.0 min.", "r²SCAN single point, 14 runs: from 11 s (24 atoms, 12 k-points, cell with vacuum) to 3.3 min (40 atoms, 81 k-points, cell with vacuum) on 16 vCPUs, summing to 14 min.", "r²SCAN single point with band energies, 2 runs (cell with vacuum): 66 s (48 atoms, 8 k-points, bands at 18 k-points) and 78 s (40 atoms, 25 k-points, bands at 20 k-points) on 16 vCPUs (AMD EPYC).", "r²SCAN single point with band energies, 2 runs (8 atoms, bands at 1 k-point): 7 s (4×4×4 k-mesh) and 9 s (5×5×5 k-mesh) on 4 vCPUs (AMD EPYC).", "HSE06 single point with band energies (8 atoms, 5×5×5 k-mesh, bands at 3 k-points): 26 s on 16 vCPUs (AMD EPYC).", "HSE06 single point, 3 runs (cell with vacuum): from 49 s (24 atoms, 9 k-points) to 99 s (32 atoms, 6 k-points) on 16 vCPUs (AMD EPYC), summing to 3.8 min.", "Together these used 8.7 vCPU-hours.", "These runs were for 4 cuts of its faces together."]}}